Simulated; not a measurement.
{"formula": "TlCoInCl6", "space_group": "C2", "property": "Bader charges", "method": {"name": "r²SCAN+U+rVV10 (U = 2.3 eV on Co), with Bader's analysis of the density", "program": "our DFT code", "known_error": "In our tests on over 100 crystals, our DFT code's and VASP's mean charges of an element differed by 0.01 e in the median, and by about 0.3 e at most, in perchlorates, where our DFT code's match a calculation with all the electrons."}, "notes": ["A Bader charge is not an oxidation state: in a salt it's usually smaller, and in an alloy it also counts how the atoms share the space.", "Our own script averages the atoms' charges, and gives any maximum of the density on a bond between two like atoms of a non-metal or metalloid to those atoms.", "The values leave out spin–orbit coupling.", "The remaining notes are on the crystal's structure and ground state.", "The crystal's structure is within 0.1 Å of space group P312.", "In our tests on five chlorides and bromides, the gap in r²SCAN with a U was up to 1.5 eV too narrow.", "r²SCAN+U+rVV10 can choose the wrong magnetic order, or give one to a crystal that really has none.", "With a U, an order of the d orbitals can distort a crystal far more than it really does."], "caution": "The crystal's structure or ground state is in some doubt; see the notes after the results.", "values": {"mean_charges_e": {"Tl": 0.8, "Co": 1.28, "In": 1.75, "Cl": -0.64}, "mean_basin_volumes_Å3": {"Tl": 32.9, "Co": 10.6, "In": 13.6, "Cl": 30.8}}, "structure": {"cell": {"a": 6.426, "b": 11.189, "c": 6.962, "beta": 90.16}, "sites": [["Tl", "2a", 0, 0, 0], ["Co", "2b", 0, 0.6666, 0.5], ["In", "2b", 0, 0.3336, 0.5], ["Cl", "4c", 0.1243, 0.5042, 0.7078], ["Cl", "4c", 0.1774, 0.813, 0.7042], ["Cl", "4c", 0.1904, 0.1826, 0.705]], "relaxed_in": "r²SCAN+U+rVV10 (U = 2.3 eV on Co)", "starting_structure": "a calculated one from the Alexandria database"}, "ground_state": {"method": "r²SCAN+U+rVV10", "program": "our DFT code", "energy_above_hull_meV_per_atom": 24, "magnetic_order": "antiferromagnetic", "kind_of_order_is_decided_in_this_method": false}, "notes_on_the_results": {"notes": ["The basins leave out 3% of the cell, where the density is under 0.001 electrons per bohr³.", "The remaining notes are on the crystal's structure and ground state.", "The crystal's relaxation began in space group P312 with 9 atoms in the primitive cell, and didn't keep that symmetry.", "The magnetic order is undecided, since the lowest states are too close to rank with confidence.", "The gap depends on the order: in r²SCAN+U+rVV10 and on the same k-points, another state, with a net moment of 3.0 μB per formula unit, has a gap that is 0.18 eV narrower."]}, "run_times": {"this_property": ["Our DFT code, r²SCAN+U+rVV10 single point with Bader charges (18 atoms, 72 k-points, spin-polarised): 3.2 min on 16 vCPUs (Intel Xeon)."]}}